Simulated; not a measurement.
{"formula": "Sr3P6O6N8", "space_group": "P-3", "property": "core-level binding energy in X-ray photoemission", "of": {"line": "O 1s"}, "method": {"name": "HSE06 without the valence electrons' spin–orbit coupling, with a core electron taken out of one atom in a supercell of 69 atoms, and the valence electrons relaxed (ΔSCF)", "program": "dft", "known_error": "In our tests without moments, this calculation in HSE06 missed 25 measured lines of B to Ti by 0.45 eV on average, mostly on the low side."}, "notes": ["The hole leaves the supercell charged. The DFT code adds 0.63 eV for its periodic images, with the electrons' permittivity of 3.3 to 3.6 that it gives in r²SCAN.", "Counted from the valence band's top, an energy tells as much of that top as of the atom's charge, and a spectrum that is counted from the Fermi level would lie higher.", "The energies are the calculation's own, with no measured line to set their scale. In the supercell, the DFT code's search for a lower state of the electrons was off. Satellites, vibrations and surfaces are left out.", "The remaining notes are on the crystal's structure and ground state.", "The gap in r²SCAN is typically 20 to 30% too narrow, by our tests."], "structure": {"cell": {"a": 7.312, "c": 6.031}, "sites": [["Sr", "1a", 0, 0, 0], ["Sr", "2d", "1/3", "2/3", 0.1158], ["P", "6g", 0.176, 0.3982, 0.6104], ["O", "6g", 0.0739, 0.3641, 0.8387], ["N", "2d", "1/3", "2/3", 0.58], ["N", "6g", 0.0275, 0.3302, 0.3942]], "relaxed_in": "r²SCAN", "starting_structure": "a measured one from the Crystallography Open Database"}, "values": {"binding_energy_from_the_valence_band_top_eV": 528.66, "counted_from": "the valence band's top"}, "ground_state": {"method": "r²SCAN", "program": "dft", "energy_above_hull_meV_per_atom": 0, "magnetic_order": "none"}, "notes_on_the_results": {"notes": ["The same calculation in plain r²SCAN gives 529.98 eV. Part of that difference is the core's own, and alike in all of the element's crystals."]}, "run_times": {"this_property": ["HSE06 single point (23 atoms, 3×3×3 k-mesh): 14 s on 16 vCPUs (AMD EPYC).", "r²SCAN DFPT permittivity and Born charges with their ground state (23 atoms, 4×4×4 k-mesh, 4×4×4 k-mesh for the density and further k-points of its own for the field's response): 11 s on 16 vCPUs (AMD EPYC).", "pydefect, image-charge correction: 2 s on 4 vCPUs (Intel Xeon).", "HSE06 ΔSCF core-level binding energy from a ground state and a spin-polarised core-hole run (69 atoms, 9 k-points): 14 min on 32 vCPUs (AMD EPYC).", "r²SCAN single point (23 atoms, 3×3×3 k-mesh): 7 s on 4 vCPUs (AMD EPYC).", "r²SCAN ΔSCF core-level binding energy from a ground state and a spin-polarised core-hole run (69 atoms, 9 k-points): 54 s on 16 vCPUs (AMD EPYC).", "Together these used 7.7 vCPU-hours."]}}